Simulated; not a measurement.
{"formula": "CaAgP3O9", "space_group": "P-1", "property": "Seebeck coefficient against doping and temperature", "of": {"carriers": "electrons"}, "method": {"name": "Boltzmann equation at a constant relaxation time, on HSE06's bands with spin–orbit coupling, as our own script fitted them to its levels and r²SCAN's", "program": "The DFT code and BoltzTraP2 26.3.1", "known_error": "In our only tests with gaps over 1 eV in r²SCAN, on three oxides and TiCoSb, whose gaps reach 2.2 eV, it fell short of all 14 measured coefficients, typically by a third."}, "notes": ["BoltzTraP2 interpolated the bands from 122 k-points that symmetry leaves distinct, and misses further points near the edges by about 1 meV.", "Each mass is that of one parabolic band with as many electrons and the same conductivity or Seebeck coefficient.", "The values without an axis are for grains of all orientations side by side. In so low a symmetry the axes are the conductivity's principal ones, which are found anew at each doping and temperature.", "While one sign of carrier conducts, the coefficient depends on how the relaxation time changes with energy, and not on its length. The second set of values has scattering in proportion to the density of states, which in doped crystals missed measurements by more, nearly always falling short, and sometimes had the wrong sign.", "The highest power factor is sought among the dopings of 10¹⁷ to 10²¹ per cm³ that give the coefficient the carriers' own sign, and leave the Fermi level within 0.5 eV of the gap.", "Doping only moves the Fermi level in the static crystal's bands, which is crude at 10²¹ per cm³. Phonon drag and polarons are left out, and whether the crystal can be so doped or so heated isn't calculated.", "The remaining notes are on the crystal's structure and ground state.", "r²SCAN puts Cu's and Ag's filled d levels too high, so such a compound's gap is typically 0.8 to 1.5 eV too narrow, and can close."], "caution": "Some of these results are doubtful; see the notes after them.", "values": {"net_doping_per_cm3": [1e+18, 1e+19, 1e+20, 1e+21], "seebeck_coefficient_microvolt_per_K": {"300 K": [-428, -235, -81, null], "600 K": [-519, -322, -143, -33], "900 K": [-572, -375, -187, -47]}, "seebeck_coefficient_with_scattering_by_density_of_states_microvolt_per_K": {"300 K": [-377, -190, -52, null], "600 K": [-467, -272, -100, 4], "900 K": [-518, -321, -137, 1]}, "seebeck_coefficient_by_axis_microvolt_per_K": {"best conducting": {"300 K": [-428, -236, -82, null], "600 K": [-519, -323, -144, -34], "900 K": [-574, -376, -189, -55]}, "second": {"300 K": [-428, -236, -82, null], "600 K": [-520, -324, -145, -41], "900 K": [-575, -378, -191, -50]}, "third": {"300 K": [-427, -234, -80, null], "600 K": [-516, -320, -140, -21], "900 K": [-567, -369, -181, -31]}}, "conductivity_over_relaxation_time_1e18_per_ohm_m_s": {"300 K": [0.046, 0.45, 4.3, null], "600 K": [0.044, 0.43, 4.2, 30], "900 K": [0.041, 0.41, 4.0, 28]}, "conductivity_over_relaxation_time_by_axis_1e18_per_ohm_m_s": {"best conducting": {"300 K": [0.049, 0.48, 4.6, null], "600 K": [0.047, 0.46, 4.5, 33], "900 K": [0.044, 0.44, 4.3, 31]}, "second": {"300 K": [0.045, 0.45, 4.3, null], "600 K": [0.043, 0.43, 4.2, 33], "900 K": [0.042, 0.41, 4.0, 31]}, "third": {"300 K": [0.043, 0.43, 4.0, null], "600 K": [0.041, 0.41, 3.8, 23], "900 K": [0.038, 0.38, 3.6, 22]}}, "fermi_level_above_the_conduction_band_bottom_eV": {"300 K": [-0.06, 0.0, 0.12, null], "600 K": [-0.18, -0.06, 0.1, 0.49], "900 K": [-0.33, -0.14, 0.07, 0.48]}, "conductivity_mass_in_electron_masses": {"300 K": [0.62, 0.62, 0.65, null], "600 K": [0.65, 0.65, 0.68, 0.95], "900 K": [0.68, 0.69, 0.71, 1.0]}, "seebeck_mass_in_electron_masses": {"300 K": [0.6, 0.6, 0.61, null], "600 K": [0.61, 0.61, 0.62, 0.56], "900 K": [0.61, 0.61, 0.62, 0.53]}, "highest_power_factor_over_relaxation_time_1e10_W_per_m_K2_s": {"300 K": 3.2, "600 K": 8.6, "900 K": 15}, "doping_at_that_power_factor_per_cm3": {"300 K": 4e+19, "600 K": 1e+20, "900 K": 2e+20}, "seebeck_coefficient_at_that_power_factor_microvolt_per_K": {"300 K": -131, "600 K": -136, "900 K": -146}, "gap_of_these_bands_eV": 5.01}, "structure": {"cell": {"a": 6.735, "b": 6.982, "c": 7.732, "alpha": 83.08, "beta": 82.16, "gamma": 83.71}, "sites": [["Ag", "2i", 0.0173, 0.1045, 0.1628], ["Ca", "2i", 0.4929, 0.7713, 0.8655], ["P", "2i", 0.1218, 0.609, 0.2227], ["P", "2i", 0.3223, 0.8277, 0.4448], ["P", "2i", 0.3274, 0.2972, 0.7802], ["O", "2i", 0.1155, 0.3632, 0.7173], ["O", "2i", 0.1776, 0.7566, 0.0712], ["O", "2i", 0.182, 0.4005, 0.2074], ["O", "2i", 0.1953, 0.6648, 0.3975], ["O", "2i", 0.2834, 0.8336, 0.6383], ["O", "2i", 0.2944, 0.009, 0.3242], ["O", "2i", 0.3273, 0.1113, 0.9011], ["O", "2i", 0.4125, 0.4539, 0.8528], ["O", "2i", 0.4483, 0.2641, 0.5917]], "relaxed_in": "r²SCAN", "starting_structure": "a guess, made by putting other elements into another crystal's structure, and relaxing or resizing it with learned potentials"}, "ground_state": {"method": "r²SCAN", "program": "dft", "energy_above_hull_meV_per_atom": 0, "magnetic_order": "none"}, "notes_on_the_results": {"notes": ["The bands are r²SCAN's, corrected by a fit to HSE06's own levels at 37 k-points. Near the edges the fit misses a point that is left out of it by about 2 meV, on average.", "The bands have a gap of 5.01 eV, against a gap of 3.62 eV in r²SCAN with spin–orbit coupling.", "Within 0.3 eV of their bottom, the conduction bands have minima at Γ (one valley).", "A null Seebeck coefficient at one doping is where the Fermi level would lie over 0.5 eV beyond the gap, which wasn't calculated."]}, "run_times": {"this_property": ["r²SCAN+SOC single point with band energies, 5 runs (28 atoms, 36 k-points): from 19 s (bands at 7 k-points) to 93 s (bands at 46 k-points) on 16 vCPUs (Intel Xeon), summing to 4.4 min.", "Gaussian-process model of a hybrid's correction to the bands, 3 runs: 1 to 2 s each on 4 vCPUs (AMD EPYC), summing to 5 s.", "HSE06+SOC single point with band energies, 4 runs (28 atoms, 12 k-points, light settings): from 1.8 min (bands at 6 k-points) to 3.3 min (bands at 9 k-points) on 32 vCPUs (Intel Xeon), summing to 10 min.", "BoltzTraP2, band interpolation and Boltzmann transport (28 atoms, 9 bands, 122 irreducible k-points): 5 s on 4 vCPUs (AMD EPYC).", "BoltzTraP2, band interpolation and search for valleys (28 atoms, 9 bands, 122 irreducible k-points): 3 s on 4 vCPUs (AMD EPYC).", "Together these used 6.5 vCPU-hours."]}}